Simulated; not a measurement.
{"formula": "Ag4Zn8In", "space_group": "Pmm2", "property": "plasma frequency and Fermi velocity", "method": {"name": "r²SCAN", "program": "The DFT code and BoltzTraP2 26.3.1", "known_error": "In our tests on 28 metals, its plasma frequencies missed the measured ones by 13% in the median and were mostly too high, most of all in the magnets Fe and FeSn, at 1.7 and 2.6 times the measured."}, "notes": ["BoltzTraP2 interpolated the bands from 1209 irreducible k-points. The sums over the Fermi surface are at 300 K, without spin–orbit coupling. The plasma frequency is Drude's, unscreened. All electrons are taken to have one mean free path λ, which isn't calculated. Correlations that make electrons heavier are left out."], "structure": {"cell": {"a": 2.824, "b": 4.352, "c": 17.31}, "sites": [["Ag", "1a", 0, 0, 0], ["Ag", "1b", 0, 0.5, 0.1876], ["Ag", "1c", 0.5, 0, 0.4221], ["Ag", "1d", 0.5, 0.5, 0.6214], ["Zn", "1a", 0, 0, 0.2836], ["Zn", "1a", 0, 0, 0.5579], ["Zn", "1b", 0, 0.5, 0.4723], ["Zn", "1b", 0, 0.5, 0.8991], ["Zn", "1c", 0.5, 0, 0.1414], ["Zn", "1c", 0.5, 0, 0.8617], ["Zn", "1d", 0.5, 0.5, 0.0467], ["Zn", "1d", 0.5, 0.5, 0.3268], ["In", "1a", 0, 0, 0.7193]], "relaxed_in": "r²SCAN", "starting_structure": "a calculated one from the Alexandria database"}, "values": {"plasma_frequency_eV": 6.69, "rms_fermi_velocity_1e5_m_per_s": 10.8, "resistivity_times_mean_free_path_1e-16_ohm_m2": 12.5, "lowest_plasma_frequency_eV": 5.52, "highest_plasma_frequency_eV": 7.44, "resistivity_times_mean_free_path_along_best_axis_1e-16_ohm_m2": 10.4, "resistivity_times_mean_free_path_along_worst_axis_1e-16_ohm_m2": 18.8}, "ground_state": {"method": "r²SCAN", "program": "dft", "energy_above_hull_meV_per_atom": 51, "magnetic_order": "none"}, "notes_on_the_results": {"notes": ["The plasma frequency is 7.44 eV along b, 6.97 along a and 5.52 along c, with a root mean square of 6.69. On their own k-mesh, these sums have 0.24 states per eV and atom at the Fermi level.", "The resistivity times λ is 10.4 × 10⁻¹⁶ Ω m² along b, 11.0 along a and 18.8 along c, with a harmonic mean of 12.5."]}, "run_times": {"this_property": ["r²SCAN single point with band energies, 9 runs (13 atoms, 224 k-points): from 25 s (bands at 190 k-points) to 75 s (bands at 320 k-points) on 16 vCPUs (Intel Xeon), summing to 5.9 min.", "BoltzTraP2, band interpolation and Boltzmann transport, 4 runs (13 atoms, 8 bands): from 9 s (80 irreducible k-points) to 14 s (1,209 irreducible k-points) on 4 vCPUs (AMD EPYC), summing to 43 s.", "Together these used 98 vCPU-minutes."]}}